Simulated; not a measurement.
{"formula": "ScHf2Co3", "space_group": "P-3m1", "property": "magnetocrystalline anisotropy and orbital moments", "method": {"name": "r²SCAN with spin–orbit coupling, in the projected form, by second variation, summed by tetrahedra", "program": "dft", "known_error": "On 20 ferromagnetic metals in our tests, given their measured structures and orders, it had the measured easy direction for 16 and the anisotropy constant within a factor of two for 10, but another order can reverse its sign. r²SCAN has no unique form for spins that can tilt. On 60 random magnets with small cells, in the DFT code but with smearing, older PAW data and coarser k-meshes, the spin–orbit part in its multicollinear form, which we trust less, differed from the projected form's by a median of 21%, and had the other sign for 6. In the projected form, second variation came within 10% of self-consistent runs for 56 of the 58 of those that had both."}, "notes": ["The anisotropy field is 2K/M, the magnetic hardness is √(K/μ₀M²), and the bound on the energy product is for a coercivity as large as that field.", "With so heavy an element, second variation can be a third off a self-consistent result.", "The anisotropy is for 0 K, and includes the dipolar energy. We haven't tested the orbital moments against measurements.", "An element's sites are numbered as they come in the structure.", "The remaining notes are on the crystal's structure and ground state.", "r²SCAN puts the magnetic metals Cr, Fe and Co too low in energy beside many of their compounds, so one that has been made can seem unstable, most of all where that element is among its competing phases.", "r²SCAN can give a metal moments that are too large, or that the real one lacks, and can choose the wrong order."], "structure": {"cell": {"a": 4.464, "c": 10.936}, "sites": [["Sc", "2d", "1/3", "2/3", 0.1652], ["Hf", "1a", 0, 0, 0], ["Hf", "1b", 0, 0, 0.5], ["Hf", "2d", "1/3", "2/3", 0.6696], ["Co", "2c", 0, 0, 0.2528], ["Co", "2d", "1/3", "2/3", 0.4199], ["Co", "2d", "1/3", "2/3", 0.917]], "relaxed_in": "r²SCAN", "starting_structure": "a calculated one from the Alexandria database"}, "values": {"anisotropy_constant_MJ_per_m3": 0.58, "anisotropy_energy_meV_per_magnetic_atom": 0.11, "easy_axis": "c", "direction_is_clear_of_the_k_point_error": true, "anisotropy_field_T": 5.6, "magnetic_hardness_parameter": 3.29, "bound_on_the_energy_product_kJ_per_m3": 13, "spin_magnetisation_T": 0.26, "orbital_moments_μB": {"spins along c": {"Sc": -0.024, "Hf1": 0.009, "Hf2": -0.028, "Hf3": -0.005, "Co1": 0.051, "Co2": 0.065, "Co3": 0.052}, "spins along a": {"Sc": -0.022, "Hf1": 0.01, "Hf2": -0.028, "Hf3": -0.005, "Co1": 0.056, "Co2": 0.057, "Co3": 0.053}}}, "ground_state": {"method": "r²SCAN", "program": "dft", "energy_above_hull_meV_per_atom": 3, "magnetic_order": "ferromagnetic"}, "notes_on_the_results": {"notes": ["Spin–orbit coupling is added to the collinear state by second variation. In r²SCAN the spin moments within atomic spheres are Sc −0.26, Hf1 −0.26, Hf2 −0.22, Hf3 −0.24, Co1 1.30, Co2 1.34, Co3 1.30 μB.", "The easy axis is c. Spins at right angles to it, along a, cost 0.114 meV per magnetic atom more, so K = 0.58 MJ/m³, to within about 0.05 from the k-points and how they are summed.", "In meV per magnetic atom, the energy along a less that along c is made of +0.108 from spin–orbit coupling in second variation with smearing, +0.006 from removing the smearing and +0.000 from the dipolar fields between the atoms (without a sample's shape). Half the change in each element's spin–orbit energy is Sc −0.003, Hf +0.097, Co +0.005. That splits what two elements cause together equally between them, and would add up to the first part if second order were exact.", "Orbital moments are means over a site's atoms, projected on orthogonalised (Löwdin) atomic orbitals, in second variation, and positive where parallel to the atom's spin.", "The dipolar part is summed over the spin density of the run without spin–orbit coupling. It leaves out each atom's field on itself, taking an atom to be all the points that lie nearest to it.", "In its projected form, r²SCAN sees the spin density only along the direction that is being tested, so a tilt of the spins away from that direction has no exchange field.", "The finest k-mesh has 6,561 points. The directions' energies are summed on it by tetrahedra, which have no smearing but converge more slowly with the k-mesh. The density, the spin and orbital moments and the elements' shares have a Gaussian smearing of 0.1 eV. The PAW data and the cutoff, of 561 eV, are the defaults of the DFT code."]}, "run_times": {"this_property": ["r²SCAN single point (12 atoms, 243 k-points, spin-polarised): 25 s on 8 vCPUs (Intel Xeon).", "NumPy and SciPy, dipolar sum over the spin density: 6 s on 8 vCPUs (Intel Xeon).", "r²SCAN single point with force-theorem magnetic anisotropy, continued from the converged state, 2 runs (12 atoms, 243 k-points, spin-polarised): 4.8 min (1,944-point k-mesh for the non-self-consistent bands) and 8.8 min (6,561-point k-mesh for the non-self-consistent bands) on 8 vCPUs (Intel Xeon).", "Together these used 1.9 vCPU-hours."]}}